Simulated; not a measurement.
{"formula": "LuPt3", "space_group": "Pm-3m", "property": "magnetic order and moments", "units": {"net spin moment": "μB per formula unit"}, "notes": ["The measured volume is a single paper's, mostly at room temperature, and other papers' can differ from it by 1 or 2%.", "A ground state's magnetic order is among collinear orders.", "A ground state's net spin moment is of the spins alone.", "A hybrid's magnetic order is among a few collinear orders from r²SCAN's search.", "The starting structure is a measured one from the Crystallography Open Database, with 4 atoms in the primitive cell.", "Each ground state has the lowest of a few collinear magnetic orders, which needn't be the real crystal's.", "A method without structure_from relaxed the crystal itself. Its time sums all of its runs on this crystal, with any search of magnetic orders. A method with structure_from starts from that ground state, whose runs its time leaves out, and so does one with relaxed_again_from, which then relaxes the crystal by its own method. Runs on elements and free atoms, which many crystals share, are mostly left out too. Machines differ, so like runs' times can differ severalfold. K-points are counted before symmetry."], "calculated": {"the local density approximation": [{"method": "LDA", "program": "our DFT code", "values": {"magnetic order": "none", "net spin moment": 0.0}, "volume_above_measured_percent": -2.6, "vCPU_hours": 0.036, "longest_run": "Our DFT code, LDA relaxation (4 atoms, 3,456 k-points, 5 steps): 8 s on 4 vCPUs (AMD EPYC)"}], "GGAs": [{"method": "AM05", "program": "VASP 6.6.1", "values": {"magnetic order": "none", "net spin moment": 0.0}, "volume_above_measured_percent": -0.5}, {"method": "BLYP", "program": "our DFT code", "values": {"magnetic order": "none", "net spin moment": 0.0}, "volume_above_measured_percent": 10.6, "vCPU_hours": 0.039, "longest_run": "Our DFT code, BLYP relaxation (4 atoms, 2,916 k-points, 5 steps): 8 s on 4 vCPUs (AMD EPYC)"}, {"method": "PBE", "program": "VASP 6.6.1", "values": {"magnetic order": "none", "net spin moment": 0.0}, "volume_above_measured_percent": 4.5}, {"method": "PBE", "program": "our DFT code", "values": {"magnetic order": "none", "net spin moment": 0.0}, "volume_above_measured_percent": 4.3, "vCPU_hours": 0.04, "longest_run": "Our DFT code, PBE relaxation (4 atoms, 3,456 k-points, 5 steps): 9 s on 4 vCPUs (AMD EPYC)"}, {"method": "PBEsol", "program": "our DFT code", "values": {"magnetic order": "none", "net spin moment": 0.0}, "volume_above_measured_percent": -0.2, "vCPU_hours": 0.051, "longest_run": "Our DFT code, PBEsol relaxation (4 atoms, 3,456 k-points, 5 steps): 12 s on 4 vCPUs (Intel Xeon)"}, {"method": "PBEsol", "program": "VASP 6.6.1", "values": {"magnetic order": "none", "net spin moment": 0.0}, "volume_above_measured_percent": 0.0}, {"method": "revPBE", "program": "our DFT code", "values": {"magnetic order": "none", "net spin moment": 0.0}, "volume_above_measured_percent": 6.0, "vCPU_hours": 0.038, "longest_run": "Our DFT code, revPBE relaxation (4 atoms, 3,456 k-points, 5 steps): 9 s on 4 vCPUs (AMD EPYC)"}, {"method": "RPBE", "program": "our DFT code", "values": {"magnetic order": "none", "net spin moment": 0.0}, "volume_above_measured_percent": 6.7, "vCPU_hours": 0.04, "longest_run": "Our DFT code, RPBE relaxation (4 atoms, 3,456 k-points, 4 steps): 8 s on 4 vCPUs (AMD EPYC)"}], "GGAs with dispersion forces": [{"method": "BEEF-vdW", "program": "VASP 6.6.1", "values": {"magnetic order": "none", "net spin moment": 0.0}, "volume_above_measured_percent": 6.5}, {"method": "optB86b-vdW", "program": "VASP 6.6.1", "values": {"magnetic order": "none", "net spin moment": 0.0}, "volume_above_measured_percent": 2.0}, {"method": "optB88-vdW", "program": "VASP 6.6.1", "values": {"magnetic order": "none", "net spin moment": 0.0}, "volume_above_measured_percent": 4.4}, {"method": "PBE+D3", "program": "our DFT code", "values": {"magnetic order": "none", "net spin moment": 0.0}, "volume_above_measured_percent": 0.7, "vCPU_hours": 0.072, "longest_run": "Our DFT code, PBE+D3 relaxation (4 atoms, 3,456 k-points, 5 steps): 30 s on 4 vCPUs (Intel Xeon)"}, {"method": "rev-vdW-DF2", "program": "VASP 6.6.1", "values": {"magnetic order": "none", "net spin moment": 0.0}, "volume_above_measured_percent": 2.4}, {"method": "revPBE+D3", "program": "our DFT code", "values": {"magnetic order": "none", "net spin moment": 0.0}, "volume_above_measured_percent": -0.9, "vCPU_hours": 0.041, "longest_run": "Our DFT code, revPBE+D3 single point with band energies (4 atoms, 686 k-points, bands at 140 k-points): 9 s on 4 vCPUs (Intel Xeon)"}, {"method": "rVV10", "program": "VASP 6.6.1", "values": {"magnetic order": "none", "net spin moment": 0.0}, "volume_above_measured_percent": 7.6}, {"method": "vdW-DF-cx", "program": "VASP 6.6.1", "values": {"magnetic order": "none", "net spin moment": 0.0}, "volume_above_measured_percent": 0.5}, {"method": "vdW-DF2", "program": "VASP 6.6.1", "values": {"magnetic order": "none", "net spin moment": 0.0}, "volume_above_measured_percent": 15.1}, {"method": "vdW-DF3-opt2", "program": "VASP 6.6.1", "values": {"magnetic order": "none", "net spin moment": 0.0}, "volume_above_measured_percent": 2.0}], "meta-GGAs": [{"method": "LAK", "program": "VASP 6.6.1", "values": {"magnetic order": "none", "net spin moment": 0.0}, "volume_above_measured_percent": 6.7}, {"method": "MS2", "program": "VASP 6.6.1", "values": {"magnetic order": "none", "net spin moment": 0.0}, "volume_above_measured_percent": -0.5}, {"method": "OFR2", "program": "VASP 6.6.1", "values": {"magnetic order": "none", "net spin moment": 0.0}, "volume_above_measured_percent": 0.4}, {"method": "r²SCAN", "program": "our DFT code", "values": {"magnetic order": "none", "net spin moment": 0.0}, "volume_above_measured_percent": 1.9, "vCPU_hours": 0.067, "longest_run": "Our DFT code, r²SCAN relaxation (4 atoms, 9×9×9 k-mesh, 5 steps): 15 s on 4 vCPUs (Intel Xeon)"}, {"method": "r²SCAN", "program": "VASP 6.6.1", "values": {"magnetic order": "none", "net spin moment": 0.0}, "volume_above_measured_percent": 2.2}, {"method": "r²SCAN", "program": "ABINIT 10.8.3", "values": {"magnetic order": "none", "net spin moment": 0.0}, "volume_above_measured_percent": 3.1}, {"method": "r²SCAN+D3", "program": "our DFT code", "values": {"magnetic order": "none", "net spin moment": 0.0}, "volume_above_measured_percent": 0.3, "vCPU_hours": 0.058, "longest_run": "Our DFT code, r²SCAN+D3 relaxation (4 atoms, 3,456 k-points, 5 steps): 18 s on 4 vCPUs (Intel Xeon)"}, {"method": "r²SCAN+D4", "program": "our DFT code", "values": {"magnetic order": "none", "net spin moment": 0.0}, "volume_above_measured_percent": 1.0, "vCPU_hours": 0.052, "longest_run": "Our DFT code, r²SCAN+D4 relaxation (4 atoms, 3,456 k-points, 5 steps): 13 s on 4 vCPUs (AMD EPYC)"}, {"method": "r²SCAN+rVV10", "program": "our DFT code", "values": {"magnetic order": "none", "net spin moment": 0.0}, "volume_above_measured_percent": 0.5, "vCPU_hours": 0.076, "longest_run": "Our DFT code, r²SCAN+rVV10 single point with band energies (4 atoms, 686 k-points, bands at 140 k-points): 10 s on 4 vCPUs (Intel Xeon)"}, {"method": "SCAN", "program": "VASP 6.6.1", "values": {"magnetic order": "none", "net spin moment": 0.0}, "volume_above_measured_percent": -0.7}], "hybrid functionals": [{"method": "B3LYP", "program": "our DFT code", "values": {"magnetic order": "none", "net spin moment": 0.0}, "volume_above_measured_percent": 7.4, "vCPU_hours": 3.3, "longest_run": "Our DFT code, B3LYP relaxation (4 atoms, 500 k-points, spin-polarised, 6 steps): 4.3 min on 16 vCPUs (AMD EPYC)"}, {"method": "HSE06", "program": "our DFT code", "qualified_as": {"magnetic order": "its energy against the other sort of order wasn't established"}, "values": {"magnetic order": "ferromagnetic", "net spin moment": 0.57}, "volume_above_measured_percent": 1.8, "vCPU_hours": 2.6, "longest_run": "Our DFT code, HSE06 relaxation (4 atoms, 500 k-points, spin-polarised, 4 steps): 3.5 min on 16 vCPUs (AMD EPYC)"}, {"method": "HSE06", "program": "VASP 6.6.1", "qualified_as": {"magnetic order": "with moments that are too faint to trust"}, "values": {"magnetic order": "ferromagnetic", "net spin moment": 0.37}, "volume_above_measured_percent": 2.3}, {"method": "HSE06+D3", "program": "our DFT code", "qualified_as": {"magnetic order": "with moments that are too faint to trust"}, "values": {"magnetic order": "ferromagnetic", "net spin moment": 0.29}, "volume_above_measured_percent": -2.9, "vCPU_hours": 2.7, "longest_run": "Our DFT code, HSE06+D3 relaxation (4 atoms, 500 k-points, 5 steps): 3.5 min on 16 vCPUs (Intel Xeon)"}, {"method": "HSEsol", "program": "our DFT code", "qualified_as": {"magnetic order": "with moments that are too faint to trust"}, "values": {"magnetic order": "ferromagnetic", "net spin moment": 0.29}, "volume_above_measured_percent": -1.1, "vCPU_hours": 2.8, "longest_run": "Our DFT code, HSEsol relaxation (4 atoms, 500 k-points, spin-polarised, 5 steps): 4.7 min on 16 vCPUs (AMD EPYC)"}, {"method": "PBE0", "program": "our DFT code", "qualified_as": {"magnetic order": "with moments that are too faint to trust"}, "values": {"magnetic order": "ferromagnetic", "net spin moment": 0.25}, "volume_above_measured_percent": 1.7, "vCPU_hours": 2.8, "longest_run": "Our DFT code, PBE0 relaxation (4 atoms, 500 k-points, spin-polarised, 4 steps): 3.3 min on 16 vCPUs (AMD EPYC)"}, {"method": "r²SCAN0", "program": "our DFT code", "qualified_as": {"magnetic order": "with moments that are too faint to trust"}, "values": {"magnetic order": "ferromagnetic", "net spin moment": 0.13}, "volume_above_measured_percent": 0.4, "vCPU_hours": 3.8, "longest_run": "Our DFT code, r²SCAN0 relaxation (4 atoms, 500 k-points, spin-polarised, 5 steps): 6.1 min on 16 vCPUs (Intel Xeon)"}, {"method": "r²SCANh", "program": "our DFT code", "qualified_as": {"magnetic order": "with moments that are too faint to trust"}, "values": {"magnetic order": "ferromagnetic", "net spin moment": 0.3}, "volume_above_measured_percent": 1.2, "vCPU_hours": 2.5, "longest_run": "Our DFT code, r²SCANh relaxation (4 atoms, 500 k-points, spin-polarised, 4 steps): 3.9 min on 16 vCPUs (Intel Xeon)"}]}, "without_a_value": [{"methods": ["revTPSS in VASP"], "why": "Our set-up doesn't run it."}, {"methods": ["r²SCAN-L in VASP"], "why": "Our set-up doesn't run it."}]}